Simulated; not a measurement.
{"formula": "Ta4MoS8", "space_group": "P-3m1", "property": "plasma frequency and Fermi velocity", "method": {"name": "r²SCAN+rVV10", "program": "The DFT code and BoltzTraP2 26.3.1", "known_error": "In our tests on 28 metals, its plasma frequencies missed the measured ones by 13% in the median and were mostly too high, most of all in the magnets Fe and FeSn, at 1.7 and 2.6 times the measured."}, "notes": ["BoltzTraP2 interpolated the bands from 2156 irreducible k-points. The sums over the Fermi surface are at 300 K, without spin–orbit coupling. The plasma frequency is Drude's, unscreened. All electrons are taken to have one mean free path λ, which isn't calculated. Correlations that make electrons heavier are left out.", "These are the figures of the magnetic order that is given, and can change much with that order."], "caution": "The crystal's structure or ground state is in some doubt; see the notes after the results.", "structure": {"cell": {"a": 3.304, "c": 24.713}, "sites": [["Ta", "2c", 0, 0, 0.1289], ["Ta", "2c", 0, 0, 0.3766], ["Mo", "1a", 0, 0, 0], ["S", "2d", "1/3", "2/3", 0.0646], ["S", "2d", "1/3", "2/3", 0.1918], ["S", "2d", "1/3", "2/3", 0.5603], ["S", "2d", "1/3", "2/3", 0.6866]], "relaxed_in": "r²SCAN+rVV10", "starting_structure": "a calculated one from the Materials Project"}, "values": {"plasma_frequency_eV": 2.76, "rms_fermi_velocity_1e5_m_per_s": 3.34, "resistivity_times_mean_free_path_1e-16_ohm_m2": 24.9, "lowest_plasma_frequency_eV": 0.36, "highest_plasma_frequency_eV": 3.36, "resistivity_times_mean_free_path_along_best_axis_1e-16_ohm_m2": 16.7, "resistivity_times_mean_free_path_along_worst_axis_1e-16_ohm_m2": null, "spin_polarisation_of_current_percent": 18}, "ground_state": {"method": "r²SCAN+rVV10", "program": "dft", "energy_above_hull_meV_per_atom": 124, "magnetic_order": "ferromagnetic", "kind_of_order_is_decided_in_this_method": false}, "notes_on_the_results": {"notes": ["The plasma frequency is 3.36 eV in the ab plane and 0.36 along c, with a root mean square of 2.76.", "The resistivity times λ is 16.7 × 10⁻¹⁶ Ω m² in the ab plane and 1200 along c, with a harmonic mean of 24.9. A product of over 999 isn't given as a value, since it is only rough, and the k-mesh's noise can make it far too low.", "The mean plasma frequency is 2.12 eV for the majority spin and 1.76 eV for the minority spin, which add in squares. In these sums the two spins have 0.15 and 0.32 states per eV and atom, with root-mean-square velocities of 4.57 and 2.59 × 10⁵ m/s. With one relaxation time, the current's spin polarisation is 18%, in favour of the majority spin.", "The remaining notes are on the crystal's structure and ground state.", "The crystal lies 124 meV per atom above another structure of this formula, one built by analogy with a form of CrNb₄S₈, in space group P6_3/mmc.", "The magnetic order is undecided, since the lowest states are too close to rank with confidence. DFT often gives a metal weak moments that the real one lacks, so this one's may not be real.", "The Ta ions lie on a symmetry axis and, by a rough count from the net moment, may have their d level partly filled. Uniform strains that split it led to no clearly lower state, but no run started from a Jahn–Teller distortion that alternates from ion to ion. So r²SCAN+rVV10 could have missed a gap that needs such a distortion, or an order of the orbitals or charges."]}, "run_times": {"this_property": ["r²SCAN+rVV10 single point with band energies, 12 runs (13 atoms, 450 k-points, spin-polarised): from 27 s (bands at 305 k-points) to 84 s (bands at 320 k-points) on 16 vCPUs, summing to 9.6 min.", "BoltzTraP2, band interpolation and Boltzmann transport, 5 runs (13 atoms, 12 bands): from 5 s (108 irreducible k-points) to 30 s (2,156 irreducible k-points) on 4 vCPUs (AMD EPYC), summing to 55 s.", "Together these used 2.6 vCPU-hours."]}}